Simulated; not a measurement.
{"formula": "LaMg6Cu2", "space_group": "P4/mmm", "property": "optical response and colour of a metal", "method": {"name": "r²SCAN", "program": "dft", "known_error": "In our tests on 21 metals, its reflectance near 633 nm missed the measured one by 4 percentage points in the median, but by 19 to 28 in copper, TiN and AuAl₂, and in an earlier test by 38 in VN."}, "notes": ["The spectrum is that of independent particles, without local fields or spin–orbit coupling. The free electrons' damping isn't calculated, but taken as 0.1 eV. The transitions between bands are smeared by 0.1 eV, and their lifetimes, which would smooth peaks and dips, are left out.", "A reflectance is a flat surface's at normal incidence, and the colour is that of its mirror reflection in daylight. They and ε are means over polarisations. The film is free-standing and has that mean ε, and the sunlight is AM1.5G. The sphere is far smaller than the wavelength, and a value for a range is a mean over photon energy.", "r²SCAN puts the filled d bands of Cu too high, so any transitions from them begin too low, in a true metal by some tenths of an eV. r²SCAN misplaces the f levels of La, so the transitions from or to them are unreliable.", "The lowest plasmon is taken as the first energy at which ε₁ rises through zero with an ε₂ under 2, or under 5 if that zero is sharp. The strongest peak of energy loss can lie far higher. Over 8 eV ε₁ often grazes zero, so the plasmon can be many eV wide, and another zero could have counted. Its energy hasn't been tested against measurement."], "structure": {"cell": {"a": 4.331, "c": 10.455}, "sites": [["La", "1a", 0, 0, 0], ["Mg", "1b", 0, 0, 0.5], ["Mg", "1d", 0.5, 0.5, 0.5], ["Mg", "4i", 0, 0.5, 0.2743], ["Cu", "2h", 0.5, 0.5, 0.1165]], "relaxed_in": "r²SCAN", "starting_structure": "a calculated one from the Alexandria database"}, "values": {"unscreened_plasma_energy_of_free_electrons_eV": 5.56, "least_unscreened_plasma_energy_over_polarisations_eV": 4.64, "polarisation_of_plasmon_and_onset": "across c", "lowest_plasmon_eV": 11.12, "interband_onset_eV": null, "reflectance_percent": {"450 nm": 77, "550 nm": 79, "633 nm": 76, "650 nm": 76}, "permittivity_at_633_nm": {"ε1": -20, "ε2": 19}, "interband_ε2": {"0.5 eV": 89, "0.75 eV": 42, "1 eV": 34, "1.25 eV": 35, "1.5 eV": 26, "2 eV": 18, "3 eV": 5.3, "5 eV": 2.3}, "plasmonic_quality_−ε1/ε2_at_633_nm": 1.0, "colour_CIELAB": {"L*": 91, "a*": -1, "b*": 1, "C*": 2}, "sunlight_absorbed_by_an_opaque_piece_percent": 22, "daylight_through_a_10_nm_film_percent": 23, "width_of_hyperbolic_range_eV": 0.0, "absorption_of_a_small_sphere_in_water_um2_per_um3": {"400 to 700 nm": 13, "700 to 1350 nm": 3.2}, "mean_interband_ε2_from_800_to_2500_nm": 40}, "ground_state": {"method": "r²SCAN", "program": "dft", "energy_above_hull_meV_per_atom": 46, "magnetic_order": "none"}, "notes_on_the_results": {"notes": ["The free electrons' plasma energy is 5.56 eV (6.0 across c and 4.6 along c). The plasmon is given for light polarised across c, where the crystal conducts best. With the transitions between bands, the lowest plasmon lies at 11.12 eV, where that polarisation's ε₁ rises through zero and ε₂, with the free electrons' part, is 0.33.", "For light polarised across c, the ε₂ of the transitions between bands is already over 1 at 0.3 eV, the lowest energy that is looked at, so no onset is given. A clear window, in which it stays under 1 just above the plasmon, is looked for only where the plasmon lies under 5 eV.", "The absorption of a small sphere of it in water has no strong, clear peak between 0.5 and 5 eV, but rises to 221 μm² per μm³ by 5 eV. The sphere's plasmon needs ε₁ near −3.5 and a small ε₂."]}, "run_times": {"this_property": ["r²SCAN single point with independent-particle optics (9 atoms, 294 k-points, 147-point k-mesh for the optics, 126 bands, k·p interpolation between the k-points): 65 s on 4 vCPUs (AMD EPYC)."]}}